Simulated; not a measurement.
{"formula": "ErPdZn", "space_group": "P-62m", "property": "optical response and colour of a metal", "method": {"name": "r²SCAN", "program": "our DFT code", "known_error": "In our tests on 21 metals, its reflectance near 633 nm missed the measured one by 4 percentage points in the median, but by 19 to 28 in copper, TiN and AuAl₂, and in an earlier test by 38 in VN."}, "notes": ["The spectrum is that of independent particles, without local fields or spin–orbit coupling. The free electrons' damping isn't calculated, but taken as 0.1 eV. The transitions between bands are smeared by 0.1 eV, and their lifetimes, which would smooth peaks and dips, are left out.", "A reflectance is a flat surface's at normal incidence, and the colour is that of its mirror reflection in daylight. They and ε are means over polarisations. The film is free-standing and has that mean ε, and the sunlight is AM1.5G. The sphere is far smaller than the wavelength, and a value for a range is a mean over photon energy. The dip is the lowest clear local minimum from 390 to 750 nm, and its place is only rough.", "The 4f electrons of Er are held in the core, so every transition from or to them is missing.", "The lowest plasmon is taken as the first energy at which ε₁ rises through zero with an ε₂ under 2, or under 5 if that zero is sharp. The strongest peak of energy loss can lie far higher. Over 8 eV ε₁ often grazes zero, so the plasmon can be many eV wide, and another zero could have counted. Its energy hasn't been tested against measurement.", "The remaining notes are on the crystal's structure and ground state.", "A real form can lie above another if it is made at high pressure or temperature. DFT can also misrank two forms, as r²SCAN puts rutile above anatase, and hcp Co above bcc.", "Er is calculated as trivalent, with its 4f electrons held in the core, so their moment and levels are left out. Its PAW file is pslibrary's, regenerated with an added f projector that was set by agreement with VASP."], "caution": "The crystal's structure or ground state is in some doubt; see the notes after the results.", "structure": {"cell": {"a": 7.196, "c": 3.794}, "sites": [["Er", "3f", 0.4044, 0, 0], ["Pd", "1a", 0, 0, 0], ["Pd", "2d", "1/3", "2/3", 0.5], ["Zn", "3g", 0.7481, 0, 0.5]], "relaxed_in": "r²SCAN", "starting_structure": "a calculated one from the Materials Project"}, "values": {"unscreened_plasma_energy_of_free_electrons_eV": 3.97, "least_unscreened_plasma_energy_over_polarisations_eV": 3.38, "polarisation_of_plasmon_and_onset": "along c", "lowest_plasmon_eV": 12.93, "interband_onset_eV": null, "reflectance_percent": {"450 nm": 47, "550 nm": 50, "633 nm": 63, "650 nm": 63}, "permittivity_at_633_nm": {"ε1": -8.3, "ε2": 12}, "dip_in_reflectance": {"wavelength_nm": 520, "reflectance_percent": 46}, "interband_ε2": {"0.5 eV": 119, "0.75 eV": 75, "1 eV": 35, "1.25 eV": 27, "1.5 eV": 18, "2 eV": 11, "3 eV": 10, "5 eV": 5.6}, "plasmonic_quality_−ε1/ε2_at_633_nm": 0.67, "colour_CIELAB": {"L*": 78, "a*": 8, "b*": 6, "C*": 10}, "sunlight_absorbed_by_an_opaque_piece_percent": 35, "daylight_through_a_10_nm_film_percent": 38, "width_of_hyperbolic_range_eV": 0.0, "absorption_of_a_small_sphere_in_water_um2_per_um3": {"400 to 700 nm": 23, "700 to 1350 nm": 4.8}, "mean_interband_ε2_from_800_to_2500_nm": 49}, "ground_state": {"method": "r²SCAN", "program": "our DFT code", "energy_above_hull_meV_per_atom": 14, "magnetic_order_without_4f_moments": "none"}, "notes_on_the_results": {"notes": ["The free electrons' plasma energy is 3.97 eV (3.4 across c and 4.9 along c). The plasmon is given for light polarised along c, where the crystal conducts best. That polarisation's ε₁ first rises through zero at 3.39 eV, but with an ε₂ of 9.3 that is too damped to count as a plasmon. The lowest zero that is sharp, or has little loss, is the plasmon at 12.93 eV.", "For light polarised along c, the ε₂ of the transitions between bands is already over 1 at 0.3 eV, the lowest energy that is looked at, so no onset is given. A clear window, in which it stays under 1 just above the plasmon, is looked for only where the plasmon lies under 5 eV.", "The absorption of a small sphere of it in water has no strong, clear peak between 0.5 and 5 eV, but rises to 79 μm² per μm³ by 5 eV. The sphere's plasmon needs ε₁ near −3.5 and a small ε₂.", "From 3.40 eV to 3.55 eV, ε₁ is negative for one polarisation and positive for another. But to count as hyperbolic it has to be larger in size than ε₂ in both, and no such range is 0.05 eV wide. Within that stretch it comes nearest at 3.48 eV, where ε is −1.2 + 10i across c and 0.11 + 9.7i along c.", "The remaining notes are on the crystal's structure and ground state.", "The crystal lies 14 meV per atom above another structure of this formula, one built by analogy with a form of ErPtZn, in space group Pnma."]}, "run_times": {"this_property": ["Our DFT code, r²SCAN single point with independent-particle optics (9 atoms, 432 k-points, 80 empty bands): 39 min on 4 vCPUs (AMD EPYC)."]}}